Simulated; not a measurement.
{"formula": "BaMoO4", "space_group": "I4_1/a", "property": "the elastic constants, and the bulk, shear and Young's moduli", "method": {"name": "small strains, starting from the crystal as relaxed in vdW-DF3-opt2", "program": "VASP 6.6.1", "run_in": "vdW-DF3-opt2", "as_run": ["VASP strained the relaxed crystal, in vdW-DF3-opt2."], "in_general": "The cell is strained slightly along each independent direction, its atoms are relaxed, and the elastic constants are read from the stresses, in the ground state's own method and magnetic order. The moduli are Hill's means for a dense polycrystal at 0 K. They say how a perfect crystal gives at first, and nothing of when it yields or breaks. Our DFT code, VASP or ABINIT gives the forces and stresses, and our own scripts fit the constants to them. Outside our DFT code they also relax the atoms, and they correct VASP's stress for its cutoff."}, "notes": ["VASP strained the relaxed crystal, in vdW-DF3-opt2."], "values": {"bulk_modulus_in_GPa": 64, "shear_modulus_in_GPa": 26, "Young's_modulus_in_GPa": 68}, "structure": {"origin_choice": 2, "cell": {"a": 5.593, "c": 12.717}, "sites": [["Ba", "4a", 0, 0.25, 0.125], ["Mo", "4b", 0, 0.25, 0.625], ["O", "16f", 0.1233, 0.0161, 0.7031]], "relaxed_in": "vdW-DF3-opt2", "starting_structure": "a measured one from the Crystallography Open Database"}, "notes_on_the_results": {"notes": ["Elastic constants in GPa (atoms relaxed under strains of about 1%, x along a and y in the plane of a and b): C₁₁ = 98.0, C₁₂ = 57.8, C₁₃ = 45.7, C₃₃ = 86.2, C₄₄ = 28.9, C₆₆ = 35.6, C₁₆ = −11.6.", "A polycrystal, by Hill's mean: bulk modulus 64.1 GPa, shear modulus 25.9 GPa, Young's modulus 68.4 GPa, Poisson's ratio 0.32."]}, "run_times": {"this_calculation": ["The learned potential PET-OMat, finite-difference Hessian to precondition DFT's relaxation, 5 runs (12 atoms): 9 to 13 s each on 4 vCPUs (Intel Xeon), summing to 54 s.", "VASP, vdW-DF3-opt2 relaxation in a fixed cell for the elastic constants, 5 runs (12 atoms, 128 k-points): from 1.9 min (2 steps) to 12 min (4 steps) on 16 vCPUs, summing to 35 min.", "Together these used 9.5 vCPU-hours."]}}